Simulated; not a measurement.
{"material": "amorphous Ta₀.₈Sn₀.₂O₂.₄ on monolayer WSe₂", "family": "amorphous insulators on monolayer channels", "design": {"channel": "WSe2", "host": "Ta", "guest": "Sn", "share": 0.2, "nitrogen": 0}, "what": "one periodic stack of amorphous Ta₀.₈Sn₀.₂O₂.₄ and monolayer WSe₂, with two interfaces", "formula": "Sn7Ta28W12H8O88Se24", "method": "A stack is periodic, with one perfect trigonal prismatic sheet of 12 formula units between the two faces of a film of the insulator. The film was melted and quenched alone by the learned potential PET-MAD, with every mass set to 25 u, and four hydrogens on each face, which extra anions balance (two H₂O in an oxide). Restraints kept it within 21 Å, the anions apart, and each hydrogen on an anion near its face. That potential, with D3's dispersion, laid the sheet on the film and set the stack's height. Then r²SCAN+rVV10 relaxed its atoms for up to about eight steps at Γ, and r²SCAN at one other k-point lined up the sheet and the film's middle by the potentials at their atoms. The insulator's edges are medians over 6 cells of the glass alone, which PET-MAD quenched and r²SCAN relaxed. They are from PBE0 with 1/ε∞ of exact exchange, in one snapshot of PET-MAD's zero-point and 300 K vibrations. The sheet is cut from the 2H crystal, as r²SCAN+rVV10 relaxes that. Its edges are the free sheet's in HSE06, each moved as spin–orbit coupling moves r²SCAN's. The code is our DFT code, but for the crystal, the spin–orbit shifts and the glass's ε∞, which are VASP's.", "check_against_measurements": {"summary": "This method failed its check, against 20 barriers for holes by photoemission on MoS₂ and WS₂ of one or more layers. A change of insulator was 1.31 eV off (root mean square), where 0.5 was allowed and predicting no change gives 1.28. The values were 1.0 eV off, and the worst, one each of TiO₂ and ZnO, 2.5 eV. Three changes of channel on silica were 0.95 eV off, against 0.57. Six conduction edges by internal photoemission were from 0.4 eV too low to 1.4 eV too high. These figures are from before hydrogen was tethered to the anions in the melt. The channel's gap, which the barrier for electrons subtracts, is unchecked, as are the density, the permittivity and the bonds.", "properties": {}}, "caveats": ["The barriers rest on the dipoles of the film's faces, which the potential and the assumed amount of hydrogen set, and the standard errors leave that out. The potential feels no long-range field, and nothing keeps a film unpolarised. So a stack's barriers are for the film's middle, between faces whose own can differ by 2 eV. An insulator that is grown on a sheet may meet it quite differently, and its screening of the sheet's gap isn't included.", "A stack has a gap if r²SCAN gives it over 0.3 eV at its one k-point. The others are averaged in, and the mean is unsound if they are the majority.", "By our own rule, a cell is partly crystallised if its cations' strongest Bragg peak is over half a perfect crystal's. Glassy ones have 0.15 to 0.4 of it, and some lie between.", "The hybrid's gaps of these glasses can miss those of real films by about 2 eV either way. Silica's is 9.9 eV against a measured 8.9 (Afanas'ev and Stesmans, 2000).", "The quick quench leaves defects in some films, such as molecules of water, or silicon with under four anions."], "this_stack": {"electron_barrier_ev": 0.497, "hole_barrier_ev": 3.264, "r2scan_gap_at_one_k_point_ev": 1.695}, "mean_of_all_stacks": {"electron_barrier_ev": 0.454, "hole_barrier_ev": 3.307, "percent_with_a_gap": 93.75}, "partly_crystallised": false, "strongest_bragg_peak_of_the_cations": 0.258, "closest_pair_across_without_hydrogen": {"atoms": "Se–O", "angstrom": 2.95}, "hydrogens_on_no_anion": 0, "oxygens_with_two_or_more_hydrogens": 2, "quench_ps": 15.0, "structure_from_learned_potential": {"lattice_angstrom": [[11.424, 0.0, 0.0], [-5.712, 9.894, 0.0], [0.0, 0.0, 25.271]], "sites_fractional": [["W", 0.1498, 0.6442, 0.0599], ["Se", 0.8175, 0.3117, 0.9944], ["Se", 0.8169, 0.3119, 0.1258], ["W", 0.3152, 0.9769, 0.0597], ["Se", 0.9839, 0.6446, 0.9939], ["Se", 0.9838, 0.6457, 0.1259], ["W", 0.1501, 0.1452, 0.0606], ["Se", 0.8172, 0.8116, 0.9938], ["Se", 0.8184, 0.8125, 0.1253], ["W", 0.3171, 0.479, 0.0611], ["Se", 0.985, 0.1459, 0.9943], ["Se", 0.9834, 0.1449, 0.1262], ["W", 0.4839, 0.8113, 0.0603], ["Se", 0.151, 0.4779, 0.9945], ["Se", 0.1497, 0.4785, 0.1265], ["W", 0.4848, 0.3131, 0.0606], ["Se", 0.1504, 0.9793, 0.994], ["Se", 0.1496, 0.9778, 0.1257], ["W", 0.6513, 0.6456, 0.0602], ["Se", 0.3186, 0.3131, 0.9958], ["Se", 0.3172, 0.3118, 0.1265], ["W", 0.8178, 0.9785, 0.0599], ["Se", 0.4836, 0.6438, 0.9952], ["Se", 0.4852, 0.6463, 0.1265], ["W", 0.651, 0.1451, 0.0602], ["Se", 0.317, 0.8109, 0.9943], ["Se", 0.3162, 0.8108, 0.1253], ["W", 0.8176, 0.479, 0.0601], ["Se", 0.4839, 0.1456, 0.9946], ["Se", 0.4815, 0.1434, 0.1247], ["W", 0.9837, 0.8116, 0.0596], ["Se", 0.6507, 0.4786, 0.9944], ["Se", 0.6514, 0.4792, 0.1262], ["W", 0.9841, 0.3118, 0.0604], ["Se", 0.6506, 0.9786, 0.9944], ["Se", 0.6509, 0.9785, 0.1259], ["Sn", 0.1541, 0.043, 0.3088], ["O", 0.9465, 0.5563, 0.712], ["O", 0.5185, 0.2899, 0.6508], ["O", 0.9668, 0.0054, 0.7229], ["Sn", 0.9242, 0.6404, 0.6442], ["O", 0.9043, 0.801, 0.7842], ["Ta", 0.5972, 0.3272, 0.8036], ["O", 0.7948, 0.8831, 0.4104], ["O", 0.1179, 0.0057, 0.5847], ["Ta", 0.5443, 0.1788, 0.6079], ["O", 0.4414, 0.9716, 0.2301], ["Ta", 0.2832, 0.8807, 0.6739], ["O", 0.3302, 0.5031, 0.3881], ["O", 0.1604, 0.7389, 0.3223], ["O", 0.2259, 0.8429, 0.5324], ["O", 0.8546, 0.4951, 0.4923], ["O", 0.158, 0.805, 0.7353], ["O", 0.4264, 0.1869, 0.5421], ["O", 0.1987, 0.0587, 0.4778], ["O", 0.1216, 0.2179, 0.6539], ["Sn", 0.7516, 0.3103, 0.2844], ["Ta", 0.8585, 0.7664, 0.4013], ["O", 0.1939, 0.051, 0.7909], ["O", 0.8068, 0.2382, 0.7351], ["O", 0.7893, 0.4072, 0.8239], ["O", 0.2178, 0.5206, 0.5974], ["O", 0.7852, 0.8263, 0.2448], ["O", 0.8575, 0.2317, 0.2544], ["O", 0.6316, 0.4741, 0.541], ["Ta", 0.9762, 0.6714, 0.3131], ["Sn", 0.4483, 0.2314, 0.391], ["Ta", 0.8538, 0.0712, 0.5427], ["O", 0.6722, 0.9587, 0.5311], ["O", 0.6504, 0.6533, 0.7172], ["O", 0.7157, 0.7541, 0.525], ["O", 0.2304, 0.4836, 0.6998], ["O", 0.3015, 0.1559, 0.2491], ["O", 0.2466, 0.1773, 0.3704], ["O", 0.4549, 0.5632, 0.5151], ["O", 0.9446, 0.7502, 0.4663], ["O", 0.8496, 0.2447, 0.4814], ["O", 0.5821, 0.1691, 0.7805], ["O", 0.3121, 0.6985, 0.7841], ["Ta", 0.884, 0.4171, 0.7599], ["O", 0.9127, 0.4725, 0.6089], ["O", 0.7205, 0.5394, 0.6441], ["O", 0.4713, 0.7755, 0.8885], ["O", 0.304, 0.9932, 0.3136], ["O", 0.9434, 0.6238, 0.3852], ["O", 0.4511, 0.8533, 0.349], ["Ta", 0.6314, 0.0637, 0.7293], ["O", 0.2089, 0.3251, 0.7863], ["O", 0.3639, 0.0123, 0.6113], ["O", 0.0636, 0.4708, 0.4212], ["Ta", 0.741, 0.2133, 0.4219], ["O", 0.4017, 0.7616, 0.5425], ["O", 0.0542, 0.454, 0.7876], ["O", 0.6931, 0.266, 0.5605], ["O", 0.4227, 0.5675, 0.8029], ["Ta", 0.2524, 0.0133, 0.5419], ["Ta", 0.3103, 0.8739, 0.3717], ["O", 0.3409, 0.7693, 0.6436], ["O", 0.6476, 0.0313, 0.4181], ["O", 0.5536, 0.2009, 0.3243], ["O", 0.9296, 0.8075, 0.6799], ["O", 0.0419, 0.9414, 0.3813], ["Ta", 0.0362, 0.0289, 0.6491], ["Ta", 0.4873, 0.7624, 0.8149], ["O", 0.5287, 0.7501, 0.4379], ["Ta", 0.233, 0.6913, 0.5762], ["O", 0.1747, 0.2854, 0.4514], ["Ta", 0.585, 0.4678, 0.6911], ["O", 0.761, 0.0061, 0.3201], ["Ta", 0.9279, 0.1706, 0.3099], ["O", 0.6927, 0.4184, 0.737], ["O", 0.6095, 0.2638, 0.2289], ["O", 0.7103, 0.9484, 0.7148], ["O", 0.0877, 0.5676, 0.5265], ["O", 0.8856, 0.997, 0.6044], ["O", 0.3818, 0.0368, 0.4104], ["O", 0.9574, 0.05, 0.4903], ["O", 0.8236, 0.2754, 0.3537], ["O", 0.5868, 0.6901, 0.3443], ["Sn", 0.0386, 0.6209, 0.4551], ["O", 0.124, 0.7438, 0.6258], ["Ta", 0.547, 0.7496, 0.5098], ["O", 0.6294, 0.1152, 0.6536], ["Ta", 0.5157, 0.5431, 0.3904], ["Ta", 0.0695, 0.9024, 0.7473], ["O", 0.6726, 0.7963, 0.8022], ["O", 0.0887, 0.3561, 0.3215], ["O", 0.0366, 0.8514, 0.2696], ["O", 0.9898, 0.1701, 0.3866], ["Ta", 0.0882, 0.1017, 0.4334], ["O", 0.4364, 0.9796, 0.7136], ["Ta", 0.2384, 0.505, 0.7704], ["O", 0.8348, 0.7151, 0.3289], ["Ta", 0.8816, 0.3818, 0.5473], ["Sn", 0.4398, 0.3772, 0.5213], ["O", 0.2886, 0.3232, 0.5707], ["Ta", 0.2557, 0.3984, 0.6313], ["Ta", 0.7732, 0.8286, 0.7395], ["O", 0.2101, 0.2204, 0.879], ["O", 0.9298, 0.2484, 0.5716], ["O", 0.1804, 0.0015, 0.6821], ["O", 0.8984, 0.6974, 0.5714], ["Ta", 0.4441, 0.1258, 0.2603], ["O", 0.2168, 0.7607, 0.4282], ["Ta", 0.782, 0.6319, 0.5165], ["O", 0.4413, 0.3654, 0.444], ["O", 0.0251, 0.0965, 0.28], ["O", 0.4307, 0.4668, 0.6575], ["O", 0.6906, 0.6123, 0.4322], ["Sn", 0.6303, 0.8755, 0.3736], ["O", 0.624, 0.2771, 0.4293], ["O", 0.5582, 0.9385, 0.7899], ["O", 0.6316, 0.5286, 0.8313], ["O", 0.8806, 0.5085, 0.2764], ["O", 0.45, 0.3344, 0.7601], ["O", 0.4498, 0.2585, 0.8534], ["O", 0.5183, 0.4133, 0.3488], ["Ta", 0.143, 0.3818, 0.3927], ["Ta", 0.2936, 0.233, 0.8118], ["H", 0.3848, 0.8838, 0.2457], ["H", 0.9534, 0.8523, 0.2584], ["H", 0.7815, 0.9008, 0.2616], ["H", 0.7383, 0.7544, 0.2703], ["H", 0.5319, 0.8488, 0.9114], ["H", 0.5582, 0.5464, 0.8204], ["H", 0.2565, 0.2204, 0.9108], ["H", 0.7161, 0.6108, 0.8245]]}, "structure_after_r2scan": {"lattice_angstrom": [[11.424, 0.0, 0.0], [-5.712, 9.894, 0.0], [0.0, 0.0, 25.271]], "sites_fractional": [["W", 0.1202, 0.6196, 0.0646], ["Se", 0.7873, 0.2868, 0.9989], ["Se", 0.7905, 0.2891, 0.1304], ["W", 0.2856, 0.9528, 0.0652], ["Se", 0.9542, 0.62, 0.9981], ["Se", 0.9543, 0.6215, 0.1306], ["W", 0.1205, 0.12, 0.0652], ["Se", 0.7872, 0.787, 0.9978], ["Se", 0.7881, 0.7868, 0.1293], ["W", 0.2876, 0.4557, 0.0654], ["Se", 0.9557, 0.121, 0.9983], ["Se", 0.954, 0.1201, 0.1312], ["W", 0.4547, 0.7876, 0.0651], ["Se", 0.1214, 0.4539, 0.9984], ["Se", 0.1201, 0.4538, 0.1314], ["W", 0.4556, 0.2888, 0.0659], ["Se", 0.1218, 0.9551, 0.9982], ["Se", 0.1187, 0.9527, 0.1312], ["W", 0.6207, 0.6201, 0.0643], ["Se", 0.2894, 0.2889, 0.0009], ["Se", 0.287, 0.2883, 0.1315], ["W", 0.7888, 0.9544, 0.0643], ["Se", 0.4537, 0.6207, 0.9988], ["Se", 0.4556, 0.6217, 0.1313], ["W", 0.6212, 0.1212, 0.0658], ["Se", 0.2874, 0.7874, 0.999], ["Se", 0.2861, 0.7853, 0.1308], ["W", 0.7876, 0.4544, 0.0646], ["Se", 0.454, 0.1209, 0.9998], ["Se", 0.4515, 0.1194, 0.1309], ["W", 0.9548, 0.7876, 0.0638], ["Se", 0.6204, 0.453, 0.9985], ["Se", 0.6226, 0.4562, 0.1313], ["W", 0.9554, 0.2872, 0.0646], ["Se", 0.6212, 0.9557, 0.9995], ["Se", 0.6231, 0.9539, 0.1312], ["Sn", 0.1622, 0.0375, 0.305], ["O", 0.9515, 0.5754, 0.7115], ["O", 0.5302, 0.3132, 0.6493], ["O", 0.9729, 0.0174, 0.7173], ["Sn", 0.9334, 0.6523, 0.6415], ["O", 0.9116, 0.8175, 0.7792], ["Ta", 0.6008, 0.3474, 0.804], ["O", 0.8018, 0.8798, 0.4118], ["O", 0.128, 0.0045, 0.5808], ["Ta", 0.5547, 0.199, 0.6075], ["O", 0.4533, 0.9591, 0.2325], ["Ta", 0.2915, 0.8964, 0.6728], ["O", 0.3291, 0.5021, 0.3877], ["O", 0.1677, 0.7363, 0.3205], ["O", 0.2612, 0.8531, 0.5323], ["O", 0.8592, 0.486, 0.4895], ["O", 0.167, 0.8199, 0.7339], ["O", 0.4296, 0.1979, 0.5416], ["O", 0.2052, 0.0525, 0.4751], ["O", 0.1396, 0.2241, 0.6501], ["Sn", 0.7586, 0.3075, 0.2795], ["Ta", 0.8605, 0.759, 0.3986], ["O", 0.1982, 0.0671, 0.7873], ["O", 0.8149, 0.2592, 0.7367], ["O", 0.7937, 0.4268, 0.8233], ["O", 0.2011, 0.5224, 0.6047], ["O", 0.8008, 0.8318, 0.2458], ["O", 0.8661, 0.2281, 0.2509], ["O", 0.6356, 0.473, 0.5404], ["Ta", 0.9835, 0.6674, 0.3098], ["Sn", 0.4597, 0.2259, 0.3857], ["Ta", 0.8664, 0.0917, 0.5342], ["O", 0.6845, 0.9593, 0.5288], ["O", 0.6572, 0.6767, 0.7156], ["O", 0.7192, 0.7464, 0.5238], ["O", 0.2385, 0.4888, 0.7029], ["O", 0.3047, 0.1458, 0.2458], ["O", 0.252, 0.1683, 0.3675], ["O", 0.4812, 0.5661, 0.4816], ["O", 0.9539, 0.7471, 0.4632], ["O", 0.8542, 0.2314, 0.4859], ["O", 0.5846, 0.1896, 0.779], ["O", 0.321, 0.7179, 0.7838], ["Ta", 0.8915, 0.4381, 0.7605], ["O", 0.9154, 0.4775, 0.6111], ["O", 0.7299, 0.5643, 0.6427], ["O", 0.4722, 0.7907, 0.8896], ["O", 0.3122, 0.9891, 0.3112], ["O", 0.9494, 0.6181, 0.3822], ["O", 0.4644, 0.857, 0.3452], ["Ta", 0.6388, 0.0848, 0.7306], ["O", 0.2197, 0.3498, 0.7961], ["O", 0.3771, 0.0291, 0.6108], ["O", 0.0447, 0.4475, 0.4225], ["Ta", 0.7726, 0.2367, 0.4193], ["O", 0.4101, 0.7223, 0.5467], ["O", 0.0623, 0.4769, 0.7881], ["O", 0.7047, 0.2719, 0.5604], ["O", 0.4354, 0.5919, 0.8033], ["Ta", 0.2669, 0.0174, 0.5399], ["Ta", 0.3205, 0.8708, 0.369], ["O", 0.358, 0.7913, 0.6394], ["O", 0.6778, 0.058, 0.4105], ["O", 0.5571, 0.2016, 0.3179], ["O", 0.9481, 0.8264, 0.672], ["O", 0.0468, 0.9364, 0.3783], ["Ta", 0.0397, 0.0317, 0.6431], ["Ta", 0.4945, 0.7848, 0.8166], ["O", 0.5338, 0.8035, 0.4413], ["Ta", 0.2446, 0.6968, 0.5775], ["O", 0.1846, 0.2805, 0.4473], ["Ta", 0.5954, 0.4894, 0.6899], ["O", 0.7737, 0.0027, 0.3177], ["Ta", 0.9386, 0.1705, 0.3061], ["O", 0.6979, 0.4408, 0.737], ["O", 0.6179, 0.2569, 0.2244], ["O", 0.7176, 0.9711, 0.7153], ["O", 0.0939, 0.5751, 0.5262], ["O", 0.9025, 0.0186, 0.5985], ["O", 0.3931, 0.0332, 0.4083], ["O", 0.9693, 0.0549, 0.4878], ["O", 0.8379, 0.2814, 0.3478], ["O", 0.5926, 0.6895, 0.3571], ["Sn", 0.0432, 0.6175, 0.4525], ["O", 0.1342, 0.7498, 0.6252], ["Ta", 0.5636, 0.7632, 0.5066], ["O", 0.6358, 0.1379, 0.6559], ["Ta", 0.5119, 0.534, 0.3994], ["Ta", 0.0792, 0.9191, 0.7434], ["O", 0.6825, 0.8202, 0.8029], ["O", 0.0989, 0.3548, 0.3198], ["O", 0.0414, 0.8477, 0.2676], ["O", 0.9948, 0.1683, 0.3847], ["Ta", 0.0978, 0.0951, 0.4291], ["O", 0.443, 0.9886, 0.7134], ["Ta", 0.2469, 0.5229, 0.7729], ["O", 0.8409, 0.7107, 0.3267], ["Ta", 0.8972, 0.3899, 0.5497], ["Sn", 0.4467, 0.3846, 0.5169], ["O", 0.3093, 0.3677, 0.5669], ["Ta", 0.2604, 0.4088, 0.6329], ["Ta", 0.7781, 0.8487, 0.7404], ["O", 0.2053, 0.2041, 0.8805], ["O", 0.9525, 0.2645, 0.5728], ["O", 0.1941, 0.0144, 0.6791], ["O", 0.9101, 0.6947, 0.5661], ["Ta", 0.4492, 0.1166, 0.2533], ["O", 0.2231, 0.7531, 0.4252], ["Ta", 0.7873, 0.6267, 0.5128], ["O", 0.4423, 0.343, 0.4424], ["O", 0.0374, 0.0973, 0.2774], ["O", 0.4376, 0.4836, 0.6579], ["O", 0.7054, 0.604, 0.4326], ["Sn", 0.6436, 0.8845, 0.3733], ["O", 0.6422, 0.2821, 0.4229], ["O", 0.5676, 0.9616, 0.7919], ["O", 0.6341, 0.5475, 0.8313], ["O", 0.8873, 0.5054, 0.2728], ["O", 0.4519, 0.3492, 0.7613], ["O", 0.456, 0.2768, 0.8545], ["O", 0.5206, 0.414, 0.3523], ["Ta", 0.1442, 0.3765, 0.3918], ["Ta", 0.2965, 0.244, 0.8149], ["H", 0.394, 0.8689, 0.2454], ["H", 0.9578, 0.8503, 0.2567], ["H", 0.7914, 0.8983, 0.2668], ["H", 0.7493, 0.7495, 0.2659], ["H", 0.5165, 0.8672, 0.9134], ["H", 0.5606, 0.5672, 0.8213], ["H", 0.2443, 0.2232, 0.9156], ["H", 0.72, 0.63, 0.8273]]}, "definitions": "The barrier for holes is the channel's valence edge less the insulator's, and that for electrons is the insulator's conduction edge less the channel's. By our own rule, the glass's valence edge passes over one filled level for every 20 anions, which in oxides usually puts it 0.2 to 0.7 eV under the highest, and with nitrogen can put it further. Its conduction edge passes over up to as many empty levels that are spread over fewer than ten atoms.", "run_times": ["r²SCAN and HSE06 on the channel in our DFT code, 2 runs (3 to 12 atoms): 24 to 45 s each on 16 vCPUs (AMD EPYC, Intel Xeon).", "melt, quench and vibrations of the glass with PET-MAD, 6 runs (102 atoms): 1,442 to 3,278 s each on 4 vCPUs (AMD EPYC, Intel Xeon).", "r²SCAN relaxation of the glass in our DFT code, 6 runs (102 atoms): 139 to 567 s each on 16 vCPUs (AMD EPYC).", "levels of the glass in our DFT code, once with HSE06 and twice with dielectric-dependent PBE0, 6 runs (102 atoms): 255 to 603 s each on 16 vCPUs (AMD EPYC).", "melt and quench of the film with PET-MAD, 16 runs (131 atoms): 1,231 to 3,398 s each on 4 vCPUs (AMD EPYC, Intel Xeon).", "relaxation of the sheet on the film with PET-MAD and D3, 16 runs (167 atoms): 422 to 732 s each on 4 vCPUs (AMD EPYC).", "r²SCAN+rVV10 relaxation of the stack in our DFT code, 16 runs (167 atoms): 86 to 180 s each on 16 vCPUs (AMD EPYC, Intel Xeon)."]}